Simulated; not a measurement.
{"formula": "Rh2TiIn", "space_group": "Fm-3m", "property": "orbital make-up of the electronic states", "method": {"name": "r²SCAN, with Löwdin's projections of the states", "program": "our DFT code", "known_error": "In our tests on 61 crystals, our DFT code and VASP agreed within 0.05 eV on a centre and 1 point on a share nine times in ten, but another choice of orbitals often changes a share by 10 to 60% of itself, and typically moves a centre by 0.1 eV, or by 0.3 for an early metal's d and 0.7 for a metal's p."}, "notes": ["Our DFT code projects the states on free atoms' orbitals, made orthogonal by Löwdin's method, and our own script averages over energy, so counts and shares are approximate.", "A shell's centre is the mean energy of the middle 80% of its filled states, over all its element's atoms, and its marks are the means around their 10% and 90% points. Its count includes its share of the bonds, so a formally empty shell has one too.", "Energies are from the Fermi level, and states are counted down to −12 eV, or −17 for Ti 3d, In 5s and In 5p. A shell may have gaps between its marks, so its centre is a mean and needn't be a level. Weight in a distant band can pull a mark far out, and the centre too.", "Densities of states are of both spins, and are converged to about 5%, except beside narrow peaks and in dips. Those at the Fermi level are averaged over about 0.1 eV, so beside a steep edge they take in its tail.", "The rest of the states lies in shells that aren't named, such as most elements' outer s, or in no orbital, as between the atoms. Most metals' empty p shells aren't projected on, so their neighbours' counts and shares take in part of that weight.", "These states are calculated without spin–orbit coupling, which would split In 5p."], "caution": "The crystal's structure or ground state is in some doubt; see the notes after the results.", "values": {"filled_shells": {"Rh 4d": {"electrons_per_atom": 8.4, "centre_eV": -3.15, "lower_mark_eV": -4.8, "upper_mark_eV": -1.7}, "Ti 3d": {"electrons_per_atom": 2.7, "centre_eV": -2.83, "lower_mark_eV": -5.1, "upper_mark_eV": -0.6}, "In 5s": {"electrons_per_atom": 1.1, "centre_eV": -7.14, "lower_mark_eV": -8.6, "upper_mark_eV": -2.5}, "In 5p": {"electrons_per_atom": 2.3, "centre_eV": -3.9, "lower_mark_eV": -5.8, "upper_mark_eV": -1.2}}, "states_at_the_fermi_level_per_eV_per_atom": 0.84, "mean_states_per_eV_per_atom_in_ranges_from_the_fermi_level": {"−1.5 to 0 eV": 0.32, "−0.3 to 0 eV": 0.64, "0 to 0.3 eV": 1.05, "0 to 1.5 eV": 1.27}, "shares_at_the_fermi_level_percent": {"Rh 4d": 54, "Ti 3d": 28, "In 5p": 11, "the rest": 6}, "states_at_the_fermi_level_per_eV_per_atom_of_its_element": {"Rh 4d": 0.91, "Ti 3d": 0.94, "In 5s": 0.015, "In 5p": 0.38}}, "structure": {"cell": {"a": 6.285}, "sites": [["Rh", "8c", 0.25, 0.25, 0.25], ["Ti", "4a", 0, 0, 0], ["In", "4b", 0.5, 0.5, 0.5]], "relaxed_in": "r²SCAN", "starting_structure": "a calculated one from the Open Quantum Materials Database"}, "ground_state": {"method": "r²SCAN", "program": "our DFT code", "energy_above_hull_meV_per_atom": 31, "magnetic_order": "none"}, "notes_on_the_results": {"notes": ["Within 1.5 eV of the Fermi level the density of states, per eV and atom and averaged over about 0.1 eV, is highest (2.18) at +1.20 eV. It stays above half of that from +0.93 to +1.38 eV. Within 1.5 eV of the Fermi level it is lowest (0.080) at −0.75 eV.", "The remaining notes are on the crystal's structure and ground state.", "The crystal lies 31 meV per atom above another structure of this formula, one from OQMD in space group I4/mmm."]}, "run_times": {"this_property": ["Our DFT code, r²SCAN single point with density of states (4 atoms, 10×10×10 k-mesh, 18×18×18 k-mesh for the density of states): 12 s on 4 vCPUs (AMD EPYC)."]}}